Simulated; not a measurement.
{"formula": "CdMoF6", "space_group": "R-3", "property": "effective masses", "method": {"name": "r²SCAN+U without spin–orbit coupling or phonons, as the bare bands' conductivity masses, averaged over each edge's carriers at 300 K", "program": "The DFT code and BoltzTraP2 26.3.1"}, "notes": ["A carrier's mass is the harmonic mean over directions.", "The distance to the next band is the least at one k-point, among the states within 0.1 eV of the edge.", "A density-of-states mass is that of one band with both spins which would hold as many carriers.", "The moments are held in their order, which a real crystal may have lost at 300 K. Another order, even of nearly the same energy, can halve or double a heavy mass.", "Values are capped at 50 mₑ. A heavier mass is only rough, and the interpolation's noise can make it far too light.", "These masses can depend strongly on the U, and with the same U two codes differed by a quarter in one of our tests. Real carriers in such a crystal may hop as small polarons, which are left out.", "Coordinates of k are in the reciprocal axes of the conventional cell.", "The remaining notes are on the crystal's structure and ground state.", "The gap in r²SCAN+U may be too narrow, but a U on Mo or W can also open a gap in a crystal that is really a metal.", "r²SCAN+U can choose the wrong magnetic order, or give one to a crystal that really has none."], "caution": "Some of these results are doubtful; see the notes after them.", "values": {"electron_mass_mₑ": 29, "electron_masses_by_direction_mₑ": {"in the ab plane": "over 50", "along c": 15}, "electron_density_of_states_mass_mₑ": 22, "effective_density_of_conduction_states_at_300_K_per_cm3": 2.6e+21, "conduction_bottom_at": "zone-boundary point k = (0.5, 0, 0.5)", "distance_to_the_next_conduction_band_of_its_spin_eV": 1.94, "distance_to_the_conduction_bottom_of_the_other_spin_eV": 1.14, "hole_mass_mₑ": 8.6, "hole_masses_by_direction_mₑ": {"in the ab plane": 8.0, "along c": 10}, "hole_density_of_states_mass_mₑ": 13, "effective_density_of_valence_states_at_300_K_per_cm3": 1.2e+21, "valence_top_at": "Γ", "distance_to_the_next_valence_band_of_its_spin_eV": 0.0, "distance_to_the_valence_top_of_the_other_spin_eV": 2.66}, "structure": {"cell": {"a": 5.215, "c": 15.041}, "sites": [["Cd", "3a", 0, 0, 0], ["Mo", "3b", 0, 0, 0.5], ["F", "18f", 0.027, 0.3709, 0.2453]], "relaxed_in": "r²SCAN+U (U = 2.7 eV on Mo)", "starting_structure": "a calculated one, made by putting other elements into a structure from the Materials Project or the Crystallography Open Database and relaxing it with the learned potential PET-OMat"}, "ground_state": {"method": "r²SCAN+U", "program": "dft", "energy_above_hull_meV_per_atom": 0, "magnetic_order": "ferromagnetic", "kind_of_order_is_decided_in_this_method": false}, "notes_on_the_results": {"notes": ["The conduction band comes within 0.02 eV of its bottom at Γ too.", "Electrons, whose edge lies at the zone-boundary point k = (0.5, 0, 0.5): 60 mₑ in the ab plane and 14.6 along c, with a harmonic mean of 29.4. Their band comes within 0.02 eV of that edge at Γ, where the gap counts as direct. Their density-of-states mass, that of one band with both spins which would hold as many carriers as all their valleys do, is 21.8 mₑ. At the edge's own wavevector, the next band of its spin lies 3.33 eV higher. Among the states within 0.1 eV of the edge, that vertical distance falls to about 1.94 eV. The other spin's edge lies about 1.14 eV higher.", "Two bands of one spin meet at the valence top, to within 5 meV.", "HSE06 puts a band edge in another valley, so the masses may differ from these.", "The remaining notes are on the crystal's structure and ground state.", "The magnetic order is undecided, since the lowest states are too close to rank with confidence.", "The gap depends on the order: in r²SCAN+U and on the same k-points, another state, with opposed spins and no net moment, has a gap that is 0.06 eV wider."], "on_the_method": {"known_error": "We have no test on magnets or on bands as narrow as its electrons' and holes', whose masses depend strongly on the functional and the U, and whose real carriers often hop as small polarons."}}, "run_times": {"this_property": ["r²SCAN+U single point with band energies, 4 runs (8 atoms, 400 k-points, spin-polarised): from 13 s (bands at 78 k-points) to 18 s (bands at 305 k-points) on 16 vCPUs (AMD EPYC), summing to 60 s.", "r²SCAN+U single point with band energies (8 atoms, 400 k-points, bands at 14 k-points, spin-polarised): 10 s on 4 vCPUs (AMD EPYC).", "BoltzTraP2, band interpolation and Boltzmann transport (8 atoms, 3 bands, 357 irreducible k-points): 8 s on 4 vCPUs (AMD EPYC).", "Together these used 17 vCPU-minutes."]}}